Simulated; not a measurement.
{"material": "amorphous C₅₅H₃₅Si₁₀ at 2.283 g/cm³", "nominal_atomic_percent": {"C": 55.0, "H": 35.0, "Si": 10.0}, "how_its_cells_were_made": "Learned potentials (NEPs) cooled 6 melts of about 132 atoms (starting temperature 4000 K) at 8.8 to 35 K/ps, at the stated density. Of several coolings of each, the amorphous one of lowest energy was annealed by the learned potential PET-MAD. The amorphous ones were 6 from NEP89. VASP, in r²SCAN+rVV10 without spin, then relaxed each glass's atoms at 0 K. Springs hindered gas molecules from forming while it was hot. The density is an input. So fast a quench leaves far more dangling bonds than a real film has, and the composition may really crystallise or unmix.", "cell": "Number 1 of 6. One cell's values scatter about the glass's.", "atoms_in_the_cell": {"C": 72, "H": 46, "Si": 13}, "structure": {"method": "A learned potential's quench, last relaxed in r²SCAN+rVV10 by our DFT code.", "cubic_cell_side_angstrom": 9.755, "positions_angstrom": {"C": [[2.26, 0.94, 9.13], [6.06, 7.17, 5.62], [5.38, 0.74, 6.48], [5.22, 2.62, 4.95], [2.78, 7.89, 7.94], [6.21, 8.3, 1.44], [7.42, 5.25, 6.25], [5.64, 8.63, 8.09], [6.77, 1.08, 6.63], [6.36, 0.03, 2.97], [8.15, 1.69, 0.55], [9.46, 7.5, 9.08], [3.5, 5.59, 9.05], [4.63, 3.22, 9.09], [1.6, 1.17, 2.69], [4.95, 3.26, 3.59], [6.4, 4.59, 5.49], [7.75, 3.06, 0.91], [3.49, 4.14, 1.36], [0.7, 6.04, 4.86], [9.31, 1.1, 1.1], [4.16, 3.13, 0.73], [3.9, 6.95, 8.43], [0.89, 8.87, 1.55], [5.99, 7.24, 0.38], [4.73, 0.6, 0.91], [6.6, 1.49, 2.99], [4.31, 4.49, 8.32], [8.53, 3.02, 6.44], [9.13, 6.19, 1.97], [0.17, 0.93, 6.17], [1.0, 9.55, 6.64], [2.54, 1.42, 7.74], [3.42, 9.01, 7.07], [7.56, 9.6, 6.75], [4.71, 1.98, 1.45], [2.42, 0.37, 6.68], [1.86, 7.22, 6.91], [2.94, 6.63, 1.37], [9.62, 9.54, 0.81], [8.97, 8.79, 9.55], [6.24, 3.22, 5.68], [3.53, 8.91, 4.15], [8.43, 4.53, 6.82], [7.12, 6.63, 6.5], [0.58, 1.9, 1.86], [1.81, 9.6, 2.43], [5.37, 2.23, 2.6], [7.83, 9.38, 9.03], [5.59, 9.47, 1.69], [5.14, 7.68, 8.95], [9.55, 2.07, 7.12], [2.37, 7.05, 2.65], [0.33, 5.14, 1.36], [7.67, 7.31, 7.54], [4.81, 9.4, 7.2], [8.83, 6.73, 8.14], [3.35, 5.47, 0.79], [7.44, 4.11, 9.65], [9.59, 1.01, 4.88], [7.64, 2.37, 3.2], [2.35, 2.01, 3.67], [0.28, 7.52, 4.79], [7.15, 2.39, 6.4], [4.68, 1.48, 5.48], [7.14, 8.7, 7.91], [9.35, 5.35, 7.66], [7.23, 8.55, 2.56], [7.44, 0.9, 9.4], [2.86, 8.6, 2.87], [7.7, 3.44, 2.22], [1.15, 8.22, 5.87]], "H": [[8.17, 4.91, 9.67], [3.08, 7.47, 0.7], [5.7, 8.15, 5.87], [0.1, 2.65, 2.47], [3.69, 0.3, 1.05], [5.28, 4.93, 8.05], [8.19, 8.87, 2.17], [6.55, 1.31, 8.96], [0.64, 7.13, 9.48], [0.04, 0.2, 4.2], [4.29, 6.62, 7.45], [3.23, 6.47, 4.85], [5.53, 6.37, 0.85], [9.12, 1.65, 8.03], [4.91, 0.51, 9.6], [7.4, 7.79, 3.33], [0.69, 9.29, 7.66], [0.07, 3.58, 3.93], [4.6, 8.75, 4.06], [7.42, 3.72, 8.63], [9.72, 4.8, 8.53], [6.96, 6.9, 0.01], [6.49, 4.58, 0.1], [1.2, 0.76, 9.25], [8.96, 7.6, 5.02], [5.82, 9.55, 3.88], [0.95, 4.68, 2.13], [8.29, 4.96, 4.19], [8.6, 9.73, 6.91], [1.13, 2.51, 1.12], [2.21, 8.28, 8.79], [8.68, 6.76, 1.16], [1.47, 8.25, 0.87], [7.49, 9.08, 5.78], [4.28, 2.32, 8.6], [2.45, 5.46, 8.73], [5.7, 3.05, 9.08], [9.66, 5.37, 4.56], [3.63, 8.64, 2.12], [2.54, 1.7, 0.1], [3.55, 1.77, 7.61], [1.35, 3.48, 8.9], [9.59, 4.31, 0.88], [6.45, 7.24, 4.6], [1.02, 5.59, 0.65], [2.78, 0.02, 9.39]], "Si": [[4.82, 5.75, 5.46], [2.27, 5.65, 3.9], [3.32, 4.35, 6.63], [0.5, 7.47, 2.82], [7.83, 5.17, 2.81], [8.87, 2.6, 4.52], [5.67, 5.0, 3.57], [3.11, 0.84, 4.89], [1.45, 2.88, 7.52], [1.23, 5.55, 6.59], [1.8, 3.31, 5.19], [2.97, 7.93, 5.57], [3.19, 3.61, 3.1]]}}, "density": {"method": "It's an input.", "g_per_cm3": 2.28}, "pressure": {"method": "The static pressure at that density, in r²SCAN+rVV10 by our DFT code.", "known_error": "It was within 1.5 GPa of VASP's in 19 films. It depends on the quench, and isn't a prediction of a deposited film's stress.", "gpa": 9.9}, "thermal_conductivity": {"method": "Calculated by the harmonic theory of Allen and Feldman, in r²SCAN+rVV10 without spin, by our plane-wave PAW DFT code. That relaxed the cell's atoms again at its volume, to 0.003 eV/Å, and found its force constants by perturbation theory, at 500 eV and the k-point (¼, ¼, ¼). They were interpolated to 4×4×4 wavevectors. The long-ranged forces of the Born charges are left out in this cell, and the levels there are smeared by 0.05 eV. A mode's diffusivity sums its couplings to the others by the heat flux, and we gave that sum's delta function a Gaussian's standard deviation of 2.3 meV, which is four spacings of the lower half of the modes. The modes have Bose–Einstein statistics, and the structure is frozen at every temperature. Anharmonicity, the long free paths of sound waves, any electrons' heat and a film's interfaces are left out.", "known_error": "It failed its check, and can read far too low. For 17 films of silicon nitride, silicon and carbon at room temperature, it gave a median 0.7 of the measured value, and 0.4 to 1.0 for eight in ten. It told them apart no better than one constant does. Hydrogenated silicon came out at a third of the measured value, and a bulk diamond-like carbon at under a tenth. Three carbon films read 0.8 to 1.5 at room temperature, and 0.4 to 0.9 at 100 K.", "cautions": ["Some of these results are doubtful; see the notes after them."], "at_300_k_w_per_m_k": 1.04, "along_x_y_and_z_at_300_k_w_per_m_k": [0.918, 1.26, 0.951], "by_temperature_w_per_m_k": {"100 K": 0.386, "150 K": 0.607, "200 K": 0.786, "250 K": 0.93, "300 K": 1.04, "400 K": 1.2, "500 K": 1.31, "600 K": 1.38}, "notes_on_the_results": {"cautions": ["In this cell, halving or doubling the Gaussian changes the value at 100 K by 10%.", "Its response to a field was very uneven, or off by over 10% by the program's estimate, so it was run again without the field."]}}, "run_times": ["r²SCAN+rVV10 relaxation, perturbation theory with a field and Allen–Feldman sums in our DFT code (131 atoms): 595 s on 16 vCPUs (AMD EPYC).", "r²SCAN+rVV10 relaxation, perturbation theory and Allen–Feldman sums in our DFT code (131 atoms): 509 s on 16 vCPUs (AMD EPYC)."]}